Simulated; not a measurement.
{"material": "amorphous SiO₂/largely crystalline HfO₂ with an oxide layer of 75% Ti and 25% Pm", "family": "dipole layers between amorphous silica and largely crystalline hafnia", "design": {"dopant": "Ti", "codopant": "Pm", "share": 25}, "added_cations_1e14_per_cm2": {"Pm": 1.81, "Ti": 5.44}, "method": "Learned potentials made this structure. NEP89 quenched the two films, and PET-MAD relaxed them, and then, with every mass set to 25 u, melted the middle of the stack at 5000 K, held it at 3200 K for 4.5 ps, cooled it to 1400 K in 9 ps and then to 100 K, and relaxed it. r²SCAN in our DFT code at 500 eV (PAW, Γ point, dipole correction) then relaxed it for up to 12 steps, towards 0.12 eV/Å. Atoms tagged 0 stayed where the potentials put them, and those tagged 2 moved as one body. The undoped stacks' and crystalline oxides' values were calculated beforehand in our DFT code, with the same PAW files. A threshold shift is the vacuum step of a blank, which is the same stack with a layer of HfO₂, less this stack's. The learned potential is poor for open 4f shells, so it melted La in place of Pm, and only the DFT relaxation tells the two apart. There Pm is trivalent, with its 4f electrons held in the core, so their levels are left out of the gap.", "check_against_measurements": "This method missed its check: for six elements, differences between mean shifts were 0.32 V off, where 0.25 was allowed and predicting no change gives 0.44. That supports a large change's direction, and not its size. The other quantities are unchecked. No measured shift was compared for Pm. Measured with Ti alone, in other stacks: about +0.25 V for 1 nm of its oxide (Maeng et al., Applied Physics Letters 96, 082905, 2010).", "limits": "There is no silicon channel, gate metal or fixed charge, and the layer was put at the interface by hand. The potentials have no explicit long-range electrostatics. PET-MAD's energies favour large dipoles more than r²SCAN's do, so it probably exaggerates differences between layers. The slab's free faces can set its gap. The melt's height is fixed by an assumed volume for each oxide, which the added thickness mostly repeats.", "note": "This is one small glass. Its step scatters from glass to glass by 0.6 to 1.2 V, depending on the layer, so only the mean of many is a prediction. A state's shares are as our DFT code divides it among the atoms, and another division would give other shares.", "caution": "Some of these results are doubtful; see the notes after them.", "zero_of_the_shifts": "The blank only adds HfO₂ to HfO₂, which should shift nothing, yet its vacuum step lies 0.26 ± 0.05 V from that of the stack with no layer, for an unknown cause. So the zero of these shifts is unsure by about that much, and those from the blank were mostly more negative than the measured ones. This layer's mean shift is negative from the blank and positive from the stack with no layer, so the calculation doesn't show which way it moves a threshold.", "threshold_shift_of_all_cells_V": {"mean": -0.133, "standard_error": 0.073, "cells": 127, "mean_from_the_stack_with_no_layer": 0.135}, "r2SCAN": {"vacuum_step_hafnia_less_silica_eV": -1.208, "slab_gap_eV": 3.128, "highest_filled_state_shares": {"O": 0.96, "Si": 0.0, "Hf": 0.04, "Pm": 0.0, "Ti": 0.0}, "lowest_empty_state_shares": {"O": 0.25, "Si": 0.0, "Hf": 0.04, "Pm": 0.0, "Ti": 0.71}, "threshold_shift_V": 0.232, "largest_force_left_eV_per_angstrom": 0.12, "dopants": {"Pm": {"effective_coordination_number": 6.17, "oxygen_bond_angstrom": 2.412, "share_of_its_oxygens_on_Si": 0.21, "share_of_its_oxygens_on_Hf": 0.79}, "Ti": {"effective_coordination_number": 4.4, "oxygen_bond_angstrom": 1.87, "share_of_its_oxygens_on_Si": 0.29, "share_of_its_oxygens_on_Hf": 0.67}}, "Si_O_Si_bridges": 42, "oxygens_on_one_Si": 11, "O_O_bonds": 0}, "structure_from_the_learned_potentials": {"cell_angstrom": [10.5, 10.5, 29.0], "elements": "O O O O O O Si O Si Si Si O O O O O Si Si Si O O O O O O Si Si Si O O O Si O O O O Si O O O O Si O O O O Si Si O O Si Si O O Si O O O O O Si Si Si Si O O O Si O O O Si O O Hf O O Hf O Hf O O O Hf O Hf O O O O Hf O Hf Hf Hf Hf O O O O O O Hf O O O Hf O Hf O O O O Hf O O Hf Hf O O O Hf O O Hf O Hf O O O Hf Hf O O O Hf Hf O O O O Hf O O O Pm Ti O O Pm O O O O Ti O Ti Ti Ti O O O O O Ti O O", "tags": "10111001101101000101001001100010000101111001000010001111001111100101010121112212222122111221211121121122211112112222121221122112211122122111222111111111111111111111111", "positions_angstrom": [[7.849, 2.309, 10.116], [5.072, 6.774, 6.425], [4.915, 6.36, 10.26], [8.993, 3.702, 11.963], [0.827, 6.928, 9.726], [7.881, 7.636, 6.088], [1.552, 8.604, 6.43], [4.053, 9.637, 12.613], [4.015, 5.143, 9.718], [4.148, 9.952, 6.263], [4.067, 9.233, 14.191], [2.585, 5.117, 10.483], [2.979, 3.093, 6.332], [4.714, 1.7, 12.074], [3.766, 5.393, 8.155], [9.77, 1.144, 8.52], [4.413, 2.364, 6.564], [6.236, 6.674, 11.125], [8.202, 1.289, 8.924], [4.716, 3.739, 10.188], [1.189, 4.68, 7.914], [5.832, 3.13, 6.256], [2.008, 6.118, 12.926], [2.469, 7.542, 7.295], [9.342, 5.638, 5.367], [2.387, 4.824, 12.059], [3.576, 0.547, 11.889], [9.357, 4.074, 5.814], [6.7, 7.83, 8.28], [0.802, 9.751, 7.294], [9.783, 4.807, 9.731], [0.252, 5.694, 8.775], [4.373, 0.968, 5.716], [9.897, 6.681, 7.775], [2.63, 5.498, 5.832], [9.04, 8.194, 9.82], [3.447, 0.871, 8.717], [7.952, 1.301, 12.666], [0.645, 9.744, 9.812], [6.46, 3.479, 12.109], [9.493, 6.192, 12.047], [7.42, 2.819, 6.536], [1.883, 1.278, 8.534], [10.368, 2.221, 13.817], [0.444, 3.66, 5.726], [4.423, 2.023, 8.152], [1.805, 4.212, 6.457], [0.62, 0.262, 8.533], [5.883, 6.46, 12.681], [3.784, 10.035, 7.856], [9.432, 7.019, 6.235], [6.34, 7.835, 6.702], [0.35, 0.14, 15.27], [7.393, 5.604, 10.643], [7.518, 8.674, 9.496], [1.148, 3.784, 12.172], [8.34, 2.939, 5.128], [7.462, 1.465, 7.469], [3.808, 4.164, 12.581], [3.564, 0.417, 10.272], [4.897, 3.256, 11.742], [8.889, 5.176, 11.012], [10.348, 3.652, 13.123], [3.541, 6.37, 6.88], [8.438, 3.956, 7.212], [7.592, 10.294, 9.339], [2.795, 9.296, 5.558], [7.724, 2.53, 11.735], [5.598, 9.187, 6.138], [0.383, 8.293, 11.933], [0.24, 7.899, 5.691], [0.104, 8.288, 10.324], [7.811, 3.122, 21.854], [10.186, 4.852, 14.157], [0.937, 6.761, 19.89], [1.371, 8.831, 19.77], [7.81, 10.123, 21.855], [3.972, 1.369, 22.351], [10.467, 7.467, 14.773], [1.306, 6.618, 23.447], [7.854, 1.371, 23.812], [10.338, 6.62, 22.053], [10.338, 3.119, 22.055], [3.379, 3.707, 16.425], [2.601, 4.868, 23.823], [1.307, 3.118, 23.447], [3.566, 10.424, 17.777], [6.475, 1.957, 15.557], [6.646, 3.082, 19.074], [7.854, 4.87, 23.81], [6.561, 3.117, 23.441], [4.092, 4.834, 20.308], [9.224, 4.869, 22.339], [1.454, 3.069, 19.857], [4.681, 3.154, 19.358], [10.256, 10.095, 19.649], [0.16, 1.368, 23.867], [7.589, 7.467, 17.55], [2.218, 5.499, 16.281], [5.414, 1.367, 23.872], [9.192, 1.282, 20.232], [2.258, 1.058, 12.658], [1.307, 10.117, 23.447], [0.16, 4.869, 23.869], [2.56, 6.622, 21.865], [1.121, 4.915, 20.436], [8.604, 2.99, 19.441], [10.106, 6.428, 18.415], [1.789, 1.389, 14.58], [10.337, 10.118, 22.056], [7.444, 4.735, 16.749], [2.759, 3.333, 18.431], [5.085, 10.118, 22.06], [6.561, 6.617, 23.44], [2.601, 1.371, 23.824], [5.414, 8.367, 23.872], [4.707, 0.599, 16.299], [9.224, 1.368, 22.34], [4.882, 2.351, 17.44], [2.559, 3.123, 21.864], [7.812, 6.622, 21.854], [8.302, 6.706, 19.419], [8.794, 4.896, 20.178], [2.602, 8.37, 23.821], [3.973, 8.368, 22.35], [9.328, 8.249, 20.237], [4.433, 6.645, 19.458], [5.414, 4.868, 23.872], [7.853, 8.37, 23.809], [6.297, 6.994, 15.456], [2.99, 10.174, 19.608], [10.392, 8.977, 16.136], [0.16, 8.367, 23.869], [5.085, 3.118, 22.06], [6.372, 6.207, 19.202], [6.561, 10.117, 23.442], [9.225, 8.368, 22.339], [3.969, 1.443, 20.209], [3.653, 2.086, 15.224], [1.314, 0.945, 19.681], [5.085, 6.617, 22.058], [3.972, 4.868, 22.351], [2.559, 10.124, 21.865], [4.835, 4.81, 17.797], [2.534, 6.587, 18.672], [8.489, 1.054, 14.872], [6.88, 8.76, 16.305], [9.756, 9.772, 17.841], [3.756, 7.657, 14.578], [10.437, 4.671, 16.544], [3.073, 10.2, 15.028], [1.467, 3.036, 15.862], [6.683, 8.196, 10.812], [8.407, 2.346, 17.375], [0.312, 6.879, 13.14], [4.653, 7.385, 17.469], [6.759, 2.985, 17.026], [5.07, 6.322, 14.302], [2.873, 7.093, 16.841], [4.68, 4.866, 15.212], [1.68, 8.35, 16.798], [5.498, 9.592, 14.925], [10.425, 3.336, 18.624], [8.388, 9.27, 15.448], [6.19, 6.012, 17.158], [6.362, 10.167, 17.213], [4.069, 8.461, 20.212]]}, "structure_after_r2SCAN": {"cell_angstrom": [10.5, 10.5, 29.0], "elements": "O O O O O O Si O Si Si Si O O O O O Si Si Si O O O O O O Si Si Si O O O Si O O O O Si O O O O Si O O O O Si Si O O Si Si O O Si O O O O O Si Si Si Si O O O Si O O O Si O O Hf O O Hf O Hf O O O Hf O Hf O O O O Hf O Hf Hf Hf Hf O O O O O O Hf O O O Hf O Hf O O O O Hf O O Hf Hf O O O Hf O O Hf O Hf O O O Hf Hf O O O Hf Hf O O O O Hf O O O Pm Ti O O Pm O O O O Ti O Ti Ti Ti O O O O O Ti O O", "tags": "10111001101101000101001001100010000101111001000010001111001111100101010121112212222122111221211121121122211112112222121221122112211122122111222111111111111111111111111", "positions_angstrom": [[7.875, 2.254, 10.177], [5.072, 6.774, 6.425], [4.92, 6.446, 10.189], [9.008, 3.765, 11.959], [0.826, 6.936, 9.72], [7.881, 7.636, 6.088], [1.552, 8.604, 6.43], [4.102, 9.704, 12.53], [4.045, 5.19, 9.708], [4.148, 9.952, 6.263], [4.232, 9.432, 14.118], [2.615, 5.171, 10.452], [2.979, 3.093, 6.332], [4.804, 1.732, 11.989], [3.766, 5.393, 8.155], [9.77, 1.144, 8.52], [4.413, 2.364, 6.564], [6.275, 6.705, 11.005], [8.202, 1.289, 8.924], [4.786, 3.808, 10.16], [1.189, 4.68, 7.914], [5.832, 3.13, 6.256], [2.004, 6.158, 12.878], [2.469, 7.542, 7.295], [9.342, 5.638, 5.367], [2.404, 4.86, 12.016], [3.628, 0.62, 11.842], [9.357, 4.074, 5.814], [6.7, 7.83, 8.28], [0.802, 9.751, 7.294], [9.8, 4.804, 9.731], [0.252, 5.694, 8.775], [4.373, 0.968, 5.716], [9.897, 6.681, 7.775], [2.63, 5.498, 5.832], [9.064, 8.22, 9.78], [3.447, 0.871, 8.717], [8.062, 1.427, 12.836], [0.666, 9.749, 9.812], [6.502, 3.528, 12.101], [9.45, 6.284, 11.987], [7.42, 2.819, 6.536], [1.883, 1.278, 8.534], [10.464, 2.378, 13.872], [0.444, 3.66, 5.726], [4.423, 2.023, 8.152], [1.805, 4.212, 6.457], [0.62, 0.262, 8.533], [5.969, 6.463, 12.558], [3.784, 10.035, 7.856], [9.432, 7.019, 6.235], [6.34, 7.835, 6.702], [0.609, 0.278, 15.196], [7.403, 5.617, 10.515], [7.545, 8.692, 9.465], [1.148, 3.838, 12.083], [8.34, 2.939, 5.128], [7.462, 1.465, 7.469], [3.791, 4.144, 12.518], [3.574, 0.422, 10.249], [4.947, 3.304, 11.71], [8.884, 5.22, 10.983], [10.373, 3.734, 13.058], [3.541, 6.37, 6.88], [8.438, 3.956, 7.212], [7.588, 10.298, 9.3], [2.795, 9.296, 5.558], [7.762, 2.545, 11.798], [5.598, 9.187, 6.138], [0.384, 8.316, 11.939], [0.24, 7.899, 5.691], [0.113, 8.298, 10.323], [8.236, 3.659, 21.587], [10.238, 4.997, 14.028], [1.341, 7.28, 19.628], [1.747, 9.355, 19.531], [8.235, 10.66, 21.587], [4.397, 1.905, 22.084], [10.637, 7.414, 14.873], [1.732, 7.154, 23.179], [8.279, 1.907, 23.544], [10.764, 7.156, 21.785], [10.763, 3.656, 21.787], [3.637, 3.982, 16.191], [3.026, 5.405, 23.555], [1.732, 3.654, 23.18], [4.038, 10.726, 17.561], [6.768, 2.488, 15.32], [7.001, 3.442, 18.898], [8.279, 5.406, 23.542], [6.986, 3.653, 23.174], [4.562, 5.362, 20.021], [9.649, 5.405, 22.072], [1.759, 3.592, 19.575], [5.062, 3.609, 19.144], [10.628, 10.62, 19.388], [0.586, 1.904, 23.6], [8.012, 7.957, 17.301], [2.548, 5.845, 16.188], [5.84, 1.904, 23.605], [9.645, 1.86, 19.959], [2.336, 1.192, 12.608], [1.732, 10.653, 23.18], [0.585, 5.406, 23.601], [2.986, 7.158, 21.598], [1.485, 5.428, 20.192], [8.962, 3.511, 19.121], [10.52, 7.004, 18.103], [1.952, 1.605, 14.523], [10.762, 10.654, 21.788], [8.076, 5.17, 16.783], [3.151, 3.839, 18.234], [5.51, 10.654, 21.792], [6.986, 7.153, 23.173], [3.027, 1.908, 23.556], [5.839, 8.903, 23.605], [5.059, 0.948, 16.049], [9.649, 1.905, 22.072], [5.196, 2.659, 17.253], [2.984, 3.659, 21.596], [8.237, 7.158, 21.587], [8.718, 7.218, 19.177], [9.207, 5.414, 19.896], [3.027, 8.907, 23.554], [4.399, 8.904, 22.082], [9.728, 8.768, 19.983], [4.855, 7.213, 19.262], [5.839, 5.404, 23.605], [8.278, 8.906, 23.541], [6.652, 7.163, 15.269], [3.364, 10.679, 19.372], [10.609, 9.12, 16.073], [0.585, 8.903, 23.602], [5.51, 3.654, 21.792], [6.784, 6.688, 18.994], [6.986, 10.653, 23.174], [9.65, 8.904, 22.071], [4.372, 1.908, 19.968], [3.882, 2.333, 15.052], [1.707, 1.456, 19.342], [5.511, 7.153, 21.79], [4.397, 5.404, 22.083], [2.984, 10.66, 21.598], [5.492, 5.027, 17.396], [2.965, 7.073, 18.51], [8.738, 1.282, 15.035], [7.213, 9.064, 15.963], [10.019, 10.216, 17.623], [3.94, 7.866, 14.564], [10.776, 5.184, 16.284], [3.334, 10.478, 14.938], [1.736, 3.397, 15.658], [6.723, 8.235, 10.787], [8.674, 2.691, 17.143], [0.31, 6.901, 13.136], [5.054, 7.692, 17.257], [7.025, 3.433, 16.81], [5.291, 6.559, 14.201], [3.224, 7.459, 16.625], [4.826, 5.046, 14.87], [1.99, 8.682, 16.59], [5.713, 9.77, 14.727], [10.787, 3.876, 18.281], [8.713, 9.472, 15.093], [6.72, 6.377, 17.023], [6.907, 10.643, 16.713], [4.501, 9.018, 19.975]]}, "notes_on_the_results": {"known_limit": "Where our DFT code holds a lanthanide's 4f shell in the core, it uses pslibrary's PAW files with an added f projector. That projector was set by agreement with VASP, so a repeat in VASP isn't wholly independent. "}, "run_times": ["melt and quench of 2 cells with the learned potential PET-MAD, 64 runs (167 atoms): 2,032 to 8,424 s each on 4 vCPUs (AMD EPYC, Intel Xeon).", "r²SCAN relaxation in our DFT code, 128 runs (167 atoms): 123 to 1,285 s each on 16 vCPUs (AMD EPYC, Intel Xeon).", "HSE06 single point in our DFT code, 4 runs (167 atoms): 502 to 1,219 s each on 16 vCPUs (AMD EPYC, Intel Xeon)."]}